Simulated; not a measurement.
{"formula": "AuInTe2", "space_group": "I-42m", "property": "infrared spectrum", "method": {"name": "r²SCAN+rVV10, from the harmonic vibrations at Γ and the Born charges, with the response to a field in r²SCAN", "program": "dft", "known_error": "In our tests of r²SCAN on 200 measured infrared and Raman lines of 41 crystals, half of the frequencies were within 1.6% and nine in ten within 7%, soft ones worst, but no intensity was compared with a measurement."}, "notes": ["By symmetry, the optical modes are 3A1 + 2B1, seen in Raman spectra alone; 3B2 + 6E, seen in both Raman and infrared spectra; and A2, seen in neither.", "Only a few kinds of bond are examined in naming a mode's motion, so it may also stretch others.", "The lines are at their harmonic, transverse frequencies. Stability away from Γ wasn't calculated. Intensities are areas, averaged over directions and for a mole of the formula as it's written. A relative one has the largest as 100, and is null where symmetry forbids the line. Brackets give the direction of the field that is absorbed. Only the main shares of the kinetic energy are given.", "The values leave out spin–orbit coupling.", "The remaining notes are on the crystal's structure and ground state.", "The gap in r²SCAN+rVV10 is typically 20 to 30% too narrow, by our tests."], "structure": {"cell": {"a": 6.231, "c": 13.747}, "sites": [["Au", "4e", 0, 0, 0.1033], ["In", "4d", 0, 0.5, 0.25], ["Te", "8i", 0.2084, 0.2084, 0.3784]], "relaxed_in": "r²SCAN+rVV10", "starting_structure": "a calculated one from the Open Quantum Materials Database"}, "values": {"infrared_active_lines": 9, "strongest_line_cm-1": 145, "its_intensity_km_per_mol": 191, "total_intensity_km_per_mol": 307, "highest_polar_longitudinal_frequency_cm-1": 195, "lines": [{"frequency_cm-1": 33, "symmetry": "E (⊥ c)", "relative_intensity": 3, "raman_active": true, "kinetic_energy": "Au 48%, Te 42%"}, {"frequency_cm-1": 43, "symmetry": "B1", "relative_intensity": null, "raman_active": true, "kinetic_energy": "In 50%, Te 50%"}, {"frequency_cm-1": 47, "symmetry": "E (⊥ c)", "relative_intensity": 4, "raman_active": true, "kinetic_energy": "Au 62%, In 22%, Te 16%"}, {"frequency_cm-1": 47, "symmetry": "B2 (∥ c)", "relative_intensity": 0, "raman_active": true, "kinetic_energy": "Au 64%, Te 25%"}, {"frequency_cm-1": 61, "symmetry": "E (⊥ c)", "relative_intensity": 0, "raman_active": true, "kinetic_energy": "Te 62%, In 38%"}, {"frequency_cm-1": 88, "symmetry": "A1", "relative_intensity": null, "raman_active": true, "kinetic_energy": "Au 100%"}, {"frequency_cm-1": 114, "symmetry": "A1", "relative_intensity": null, "raman_active": true, "kinetic_energy": "Te 100%"}, {"frequency_cm-1": 118, "symmetry": "A2", "relative_intensity": null, "raman_active": false, "kinetic_energy": "Te 100%"}, {"frequency_cm-1": 145, "symmetry": "E (⊥ c)", "relative_intensity": 100, "raman_active": true, "kinetic_energy": "Te 51%, In 49%"}, {"frequency_cm-1": 148, "symmetry": "E (⊥ c)", "relative_intensity": 19, "raman_active": true, "kinetic_energy": "In 60%, Te 38%"}, {"frequency_cm-1": 155, "symmetry": "A1", "relative_intensity": null, "raman_active": true, "kinetic_energy": "Te 100%", "motion": "stretches Au–Te"}, {"frequency_cm-1": 157, "symmetry": "B2 (∥ c)", "relative_intensity": 3, "raman_active": true, "kinetic_energy": "Te 92%", "motion": "stretches Au–Te"}, {"frequency_cm-1": 159, "symmetry": "B1", "relative_intensity": null, "raman_active": true, "kinetic_energy": "Te 50%, In 50%"}, {"frequency_cm-1": 180, "symmetry": "B2 (∥ c)", "relative_intensity": 26, "raman_active": true, "kinetic_energy": "In 62%, Te 38%"}, {"frequency_cm-1": 194, "symmetry": "E (⊥ c)", "relative_intensity": 5, "raman_active": true, "kinetic_energy": "Au 52%, Te 46%", "motion": "stretches Au–Te"}]}, "ground_state": {"method": "r²SCAN+rVV10", "program": "dft", "energy_above_hull_meV_per_atom": 8, "magnetic_order": "none"}, "notes_on_the_results": {"notes": ["The Born charges, as means over directions and each element's atoms, are 0.34 for Au, 2.62 for In and −1.48 for Te. A line's dipole needn't follow from the mean Born charges, since their principal values run from −0.11 to 0.81 for Au, from 2.02 to 2.92 for In and from −2.28 to −0.96 for Te."]}, "run_times": {"this_property": ["r²SCAN+rVV10 finite-difference Γ-point phonons with their ground state (8 atoms, 75 k-points): 35 s on 16 vCPUs (AMD EPYC).", "r²SCAN DFPT permittivity and Born charges with their ground state (8 atoms, 75 k-points, further k-points of its own for the field's response): 21 s on 16 vCPUs (AMD EPYC).", "Together these used 15 vCPU-minutes."]}}